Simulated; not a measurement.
{"material": "amorphous Zr₀.₉Ta₀.₁O₂.₀₅ on Si", "family": "amorphous insulators on silicon, germanium and other cubic channels", "design": {"channel": "Si", "host": "Zr", "guest": "Ta", "share": 0.1, "nitrogen": 0}, "what": "one cell of amorphous Zr₀.₉Ta₀.₁O₂.₀₅", "formula": "Ta4Zr31O72", "method": "Quenched from the melt with the learned potential PET-MAD, which also gave the vibrations, and relaxed with its cell in r²SCAN (our DFT code). The gap with vibrations is from one snapshot, so its difference from the gap at rest is noisy. A gap is at Γ. It passes over one filled level for every 20 anions, and up to as many empty ones that are spread over fewer than ten atoms. The optical permittivity is from r²SCAN in VASP.", "check_against_measurements": {"summary": "This method failed its check, against internal photoemission from one group on 12 channels and photoemission from seven groups on silicon. Between channels, a change in the insulator's conduction edge over the channel's valence edge was 0.68 eV off (root mean square), where 0.5 was allowed and predicting no change gives 0.70. A change of insulator was 0.69 eV off for electrons, against 0.64, and 0.87 for holes, against 0.92. Without silica, both were about twice as far off as predicting no change. Against internal photoemission, the conduction edges of insulators other than silica lay 0.5 eV too low on silicon, on average, and 0.5 eV too high on germanium. Barriers for holes were 0.7 eV too high on average, and Al₂O₃'s and HfO₂'s on silicon 0.9 to 2.3 eV too high. Nine of the alloy channels weren't compared, SiGe among them. The channel's gap, which the barrier for electrons subtracts, is unchecked, as are the density, the permittivity and the bonds.", "properties": {}}, "caveats": ["By our own rule, a cell is partly crystallised if its cations' strongest Bragg peak is over half a perfect crystal's. Glassy ones have 0.15 to 0.4 of it, and some lie between.", "The hybrid's gaps of these glasses can miss those of real films by about 2 eV either way. Silica's is 9.9 eV against a measured 8.9 (Afanas'ev and Stesmans, 2000)."], "quench_ps": 13.8, "partly_crystallised": false, "density_g_cm3": 5.773, "optical_permittivity_zz": 4.549, "gap_ev": {"r2scan": 3.96, "hse06": 5.003, "dielectric_dependent_pbe0": 5.49, "dielectric_dependent_pbe0_with_vibrations": 5.074}, "cations": {"Ta": {"anions_around": 6.0, "median_bond_angstrom": 1.981}, "Zr": {"anions_around": 6.774, "median_bond_angstrom": 2.146}}, "largest_force_left_ev_angstrom": 0.029, "structure_from_learned_potential": {"lattice_angstrom": [[11.107, 0.0, 0.0], [0.0, 11.107, 0.0], [0.0, 0.0, 11.107]], "sites_fractional": [["O", 0.0084, 0.9834, 0.332], ["Zr", 0.9977, 0.7894, 0.3252], ["O", 0.048, 0.6526, 0.2022], ["O", 0.7804, 0.503, 0.465], ["Zr", 0.4173, 0.7108, 0.7699], ["Zr", 0.2195, 0.2915, 0.6435], ["Zr", 0.449, 0.5571, 0.5179], ["Zr", 0.4492, 0.2684, 0.4651], ["Zr", 0.9606, 0.4902, 0.5124], ["Zr", 0.3979, 0.002, 0.6802], ["O", 0.3604, 0.3961, 0.5623], ["O", 0.4624, 0.4991, 0.1549], ["O", 0.2145, 0.3851, 0.8046], ["O", 0.6891, 0.0296, 0.8607], ["O", 0.6432, 0.3304, 0.7937], ["O", 0.2453, 0.0659, 0.2815], ["O", 0.9651, 0.6052, 0.6593], ["Zr", 0.448, 0.692, 0.2099], ["O", 0.1638, 0.8272, 0.3965], ["O", 0.1449, 0.5658, 0.9607], ["O", 0.5407, 0.6514, 0.3773], ["O", 0.2096, 0.4071, 0.197], ["O", 0.3167, 0.9467, 0.5219], ["Zr", 0.5518, 0.4852, 0.8604], ["O", 0.8485, 0.058, 0.1159], ["O", 0.0619, 0.2048, 0.2053], ["O", 0.2268, 0.8351, 0.9615], ["O", 0.8218, 0.2105, 0.309], ["O", 0.4358, 0.0226, 0.0025], ["O", 0.5552, 0.4252, 0.4273], ["O", 0.3884, 0.5767, 0.9001], ["O", 0.4494, 0.7962, 0.0529], ["Zr", 0.7158, 0.9453, 0.5103], ["Zr", 0.1683, 0.0112, 0.4304], ["Zr", 0.6513, 0.1569, 0.7258], ["O", 0.639, 0.6935, 0.1715], ["O", 0.7199, 0.9727, 0.3348], ["O", 0.8141, 0.7204, 0.3209], ["O", 0.4054, 0.2294, 0.1286], ["Zr", 0.9493, 0.1629, 0.6376], ["O", 0.0454, 0.6348, 0.4354], ["Zr", 0.1127, 0.555, 0.7736], ["O", 0.6783, 0.2157, 0.0712], ["O", 0.5922, 0.6863, 0.8909], ["O", 0.965, 0.992, 0.754], ["O", 0.8996, 0.6589, 0.9867], ["O", 0.0045, 0.4314, 0.3316], ["Zr", 0.1451, 0.9225, 0.8206], ["Ta", 0.7003, 0.1141, 0.2036], ["O", 0.0087, 0.9189, 0.9698], ["O", 0.2622, 0.0716, 0.808], ["Zr", 0.068, 0.7381, 0.0311], ["Zr", 0.3124, 0.9179, 0.1144], ["O", 0.6691, 0.4452, 0.0058], ["O", 0.5886, 0.2204, 0.2985], ["Zr", 0.7478, 0.8398, 0.1847], ["Zr", 0.9526, 0.7881, 0.6627], ["O", 0.2221, 0.0836, 0.0673], ["Zr", 0.8668, 0.0306, 0.908], ["O", 0.1085, 0.4209, 0.5902], ["O", 0.7544, 0.5357, 0.813], ["Zr", 0.7234, 0.3238, 0.4317], ["Zr", 0.8001, 0.3764, 0.889], ["O", 0.3809, 0.8437, 0.2655], ["O", 0.9755, 0.4199, 0.8258], ["O", 0.1032, 0.1522, 0.5387], ["Zr", 0.6967, 0.5851, 0.3182], ["Zr", 0.9271, 0.3256, 0.213], ["O", 0.3161, 0.2708, 0.3471], ["O", 0.4347, 0.7356, 0.5823], ["Ta", 0.2463, 0.2264, 0.1969], ["O", 0.2513, 0.6274, 0.6816], ["O", 0.4802, 0.1453, 0.7918], ["O", 0.5113, 0.5553, 0.6947], ["Zr", 0.5613, 0.3518, 0.1306], ["Zr", 0.1654, 0.5549, 0.2973], ["O", 0.5718, 0.0026, 0.6063], ["Ta", 0.069, 0.2969, 0.9108], ["Zr", 0.2995, 0.4853, 0.0334], ["Zr", 0.2536, 0.7683, 0.5447], ["O", 0.8576, 0.8355, 0.517], ["O", 0.3528, 0.1688, 0.5852], ["O", 0.9245, 0.8432, 0.1616], ["O", 0.7309, 0.4182, 0.2439], ["Zr", 0.0356, 0.0194, 0.1441], ["O", 0.2761, 0.6288, 0.1577], ["O", 0.139, 0.8665, 0.1636], ["Zr", 0.5676, 0.8996, 0.9563], ["O", 0.7448, 0.8435, 0.9942], ["O", 0.2912, 0.8476, 0.7274], ["O", 0.0635, 0.7423, 0.8191], ["O", 0.2141, 0.2996, 0.0092], ["Ta", 0.7679, 0.6925, 0.8885], ["O", 0.8361, 0.2027, 0.8015], ["O", 0.9322, 0.3517, 0.032], ["O", 0.496, 0.8781, 0.7935], ["O", 0.8777, 0.3079, 0.5458], ["O", 0.0098, 0.1456, 0.9637], ["O", 0.6178, 0.2356, 0.5508], ["O", 0.1033, 0.8738, 0.6155], ["Zr", 0.3659, 0.1719, 0.9395], ["O", 0.8001, 0.7978, 0.7641], ["O", 0.7935, 0.0765, 0.595], ["O", 0.0777, 0.2185, 0.7557], ["O", 0.6199, 0.9774, 0.1366], ["O", 0.2976, 0.6095, 0.4204], ["O", 0.4494, 0.3565, 0.9564]]}, "structure_after_r2scan": {"lattice_angstrom": [[11.225, -0.069, 0.185], [-0.069, 11.002, -0.179], [0.185, -0.179, 10.961]], "sites_fractional": [["O", 0.0139, 0.9881, 0.336], ["Zr", 0.9909, 0.7958, 0.3345], ["O", 0.0456, 0.6546, 0.2062], ["O", 0.7795, 0.5074, 0.4663], ["Zr", 0.407, 0.711, 0.7744], ["Zr", 0.2159, 0.2902, 0.6376], ["Zr", 0.4447, 0.5571, 0.5193], ["Zr", 0.4491, 0.2647, 0.4615], ["Zr", 0.9554, 0.4883, 0.5195], ["Zr", 0.4028, 0.9988, 0.6755], ["O", 0.3581, 0.395, 0.5622], ["O", 0.4609, 0.4985, 0.1597], ["O", 0.2106, 0.3853, 0.8031], ["O", 0.6879, 0.0282, 0.8583], ["O", 0.6471, 0.3272, 0.7948], ["O", 0.2509, 0.0635, 0.2769], ["O", 0.9583, 0.6012, 0.6702], ["Zr", 0.4497, 0.6946, 0.2085], ["O", 0.1621, 0.8242, 0.3948], ["O", 0.1447, 0.5654, 0.9613], ["O", 0.5369, 0.6525, 0.3761], ["O", 0.212, 0.4102, 0.2026], ["O", 0.3229, 0.9434, 0.5143], ["Zr", 0.5559, 0.488, 0.8578], ["O", 0.8478, 0.0558, 0.1177], ["O", 0.0618, 0.2067, 0.2093], ["O", 0.2297, 0.8318, 0.9558], ["O", 0.8159, 0.2112, 0.3119], ["O", 0.4387, 0.0229, 0.0017], ["O", 0.5563, 0.4263, 0.43], ["O", 0.3939, 0.579, 0.9065], ["O", 0.4492, 0.7949, 0.0503], ["Zr", 0.7225, 0.9353, 0.5065], ["Zr", 0.1755, 0.0095, 0.4296], ["Zr", 0.6537, 0.1534, 0.7242], ["O", 0.6416, 0.6939, 0.1686], ["O", 0.7205, 0.9745, 0.3334], ["O", 0.8036, 0.7297, 0.3263], ["O", 0.4016, 0.233, 0.1268], ["Zr", 0.9473, 0.1622, 0.6368], ["O", 0.0375, 0.6427, 0.4486], ["Zr", 0.109, 0.5525, 0.7719], ["O", 0.6834, 0.2166, 0.0691], ["O", 0.6029, 0.6887, 0.8961], ["O", 0.9612, 0.9868, 0.753], ["O", 0.8979, 0.6587, 0.9842], ["O", 0.0048, 0.4347, 0.3349], ["Zr", 0.1448, 0.9251, 0.8215], ["Ta", 0.6973, 0.116, 0.2024], ["O", 0.0102, 0.918, 0.9711], ["O", 0.2641, 0.0724, 0.8076], ["Zr", 0.0667, 0.7384, 0.032], ["Zr", 0.3131, 0.9179, 0.1143], ["O", 0.6658, 0.4484, 0.0078], ["O", 0.5813, 0.2202, 0.2967], ["Zr", 0.7507, 0.8413, 0.1819], ["Zr", 0.961, 0.7869, 0.6567], ["O", 0.2209, 0.0835, 0.065], ["Zr", 0.8633, 0.0256, 0.9105], ["O", 0.1049, 0.423, 0.5928], ["O", 0.7545, 0.5298, 0.8099], ["Zr", 0.7201, 0.3278, 0.4373], ["Zr", 0.7995, 0.3738, 0.8938], ["O", 0.3783, 0.846, 0.2667], ["O", 0.9742, 0.4161, 0.8286], ["O", 0.1029, 0.1543, 0.5345], ["Zr", 0.6934, 0.5865, 0.318], ["Zr", 0.9255, 0.3262, 0.2169], ["O", 0.3099, 0.2702, 0.3527], ["O", 0.4348, 0.7357, 0.5836], ["Ta", 0.2437, 0.2284, 0.1997], ["O", 0.2522, 0.626, 0.6837], ["O", 0.4824, 0.1424, 0.7874], ["O", 0.5095, 0.5565, 0.6954], ["Zr", 0.5574, 0.3521, 0.1283], ["Zr", 0.1618, 0.5631, 0.3005], ["O", 0.5772, 0.9932, 0.6023], ["Ta", 0.0686, 0.2957, 0.9124], ["Zr", 0.2976, 0.4854, 0.0322], ["Zr", 0.2572, 0.7689, 0.5417], ["O", 0.8803, 0.8457, 0.5086], ["O", 0.3522, 0.1651, 0.5829], ["O", 0.9268, 0.8437, 0.1659], ["O", 0.7319, 0.4173, 0.2445], ["Zr", 0.0366, 0.0194, 0.1434], ["O", 0.2769, 0.6312, 0.1592], ["O", 0.1398, 0.8682, 0.1614], ["Zr", 0.5718, 0.8971, 0.954], ["O", 0.7548, 0.8512, 0.9866], ["O", 0.2917, 0.8504, 0.724], ["O", 0.0646, 0.7433, 0.8152], ["O", 0.2121, 0.3, 0.0081], ["Ta", 0.7741, 0.6913, 0.8805], ["O", 0.8367, 0.199, 0.8045], ["O", 0.9323, 0.352, 0.0364], ["O", 0.4938, 0.8746, 0.794], ["O", 0.8727, 0.3088, 0.551], ["O", 0.0098, 0.1429, 0.9637], ["O", 0.6129, 0.2329, 0.5501], ["O", 0.111, 0.8799, 0.6178], ["Zr", 0.3666, 0.1698, 0.9374], ["O", 0.8006, 0.7917, 0.7496], ["O", 0.7938, 0.0741, 0.5917], ["O", 0.0771, 0.214, 0.7541], ["O", 0.6198, 0.9749, 0.1368], ["O", 0.2946, 0.6096, 0.4231], ["O", 0.449, 0.3573, 0.9523]]}, "run_times": ["r²SCAN and HSE06 on the channel's crystal in our DFT code (8 atoms): 26 s on 16 vCPUs (Intel Xeon).", "melt, quench and vibrations of the glass with PET-MAD, 6 runs (107 atoms): 2,308 to 2,404 s each on 4 vCPUs (AMD EPYC).", "r²SCAN relaxation of the glass in our DFT code, 6 runs (107 atoms): 113 to 614 s each on 16 vCPUs (AMD EPYC, Intel Xeon).", "levels of the glass in our DFT code, once with HSE06 and twice with dielectric-dependent PBE0, 6 runs (107 atoms): 336 to 632 s each on 16 vCPUs (AMD EPYC, Intel Xeon).", "melt and quench of the insulator on the channel with PET-MAD, 10 runs (214 atoms): 553 to 1,282 s each on 16 vCPUs (AMD EPYC, Intel Xeon).", "r²SCAN relaxation of the stack in our DFT code, 10 runs (214 atoms): 84 to 175 s each on 16 vCPUs (AMD EPYC, Intel Xeon)."]}